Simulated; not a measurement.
{"title": "First ligand exchange, on GaAs(110), with one OH on each top Ga and one H on each top As: MoO₂Cl₂ binds at O–H and loses Cl as HCl", "sort": "first ligand exchange", "process": "Steps of this sort occur in a precursor's half-cycle of atomic layer deposition. These molecules and this surface are one of many combinations that were calculated for comparison, and need not be a working process.", "equation": "O–H* + MoO₂Cl₂ → O–MoO₂Cl* + HCl", "notation": "A star marks what is bound to the surface.", "surface": "GaAs(110), with one OH on each top Ga and one H on each top As", "molecules": ["MoO₂Cl₂, dichlorodioxomolybdenum", "HCl, hydrogen chloride"], "series": [{"series": "on several surfaces: MoO₂Cl₂ binds at X–H and loses Cl as HCl", "what_changes": "the surface", "here": "GaAs(110), with one OH on each top Ga and one H on each top As"}], "method": {"slab": "The slab was cut from the bulk crystal, with 5 atomic layers and the same ending on its back. That and the lowest 2 atomic layers are held. The best arrangements from annealing with the learned potential PET-MAD-S were at most 0.01 eV lower in DFT. The cell has r²SCAN+rVV10's own lattice constants. For this record DFT relaxed all but the 42 held atoms of the slab's 96 (Ga₃₀As₃₀H₂₄O₁₂), in a periodic cell of 11.98 by 11.30 Å at 90° (1.35 nm²) that is 27.5 Å high.", "dft": "Plane-wave PAW DFT in our DFT code, with a cutoff of 540 eV (around which the plane waves fade out), a 2×2 mesh of k-points shifted from Γ by 0.5 and 0.5 of a step, Gaussian smearing of 0.01 eV and a dipole correction. Each gas is one molecule in a box, at the same cutoff. Structures were converged on r²SCAN+rVV10's own forces, to 0.03 eV/Å unless a doubt says otherwise, by our optimiser, in which a learned potential only chooses the next point. Each energy is then a single point with a search for lower electronic states, magnetic ones included. The values in HSE06-D3(BJ), rev-vdW-DF2, RPBE and ωB97M-V are such single points on r²SCAN+rVV10's structures, and not those methods' own minima or saddles. RPBE has no dispersion term, so can put a state that dispersion binds, as it does a large adsorbed molecule, far too high.", "search": "Paths were searched with the potential PET-MAD (PET-MAD-S 1.6, learned from r²SCAN without spin), with D3(BJ) added. From 4 choices of reacting atoms it relaxed 224 poses with the bonds half made, tried to climb from 34 of them to saddles, and drove the bonds from 20 other starts, and found 32 paths, repeats included. The choices were of these sorts: at an OH bonded to one Ga, with that group's own hydrogen; at an OH bonded to one Ga, with that group's own hydrogen, from a start that also touches an OH bonded to one Ga. A second learned potential made 177 further searches for saddles and relaxed 200 poses of the adsorbed gas. 9 of the lowest paths were then tried in DFT. The record gives one that runs downhill from the gas if there is one, and otherwise the lowest, preferring those without side reactions. Each saddle has a negative curvature in DFT, and was followed down on both sides. A lower path, or another reaction altogether, may exist. Any barrier between the gas and the path's start wasn't searched for in DFT.", "zero_point_terms": "They are harmonic, from the vibrations of 11 atoms at and around the reacting bonds, with all the others held. Each is for r²SCAN+rVV10's own states, and needn't suit a method whose value is between others.", "warnings": "The optimiser's points go through the program's interface for dynamics, which can warn of a trajectory's energy whenever the search jumps to an unrelated structure. A real change of electronic state at a given structure shows against its single point, and is then listed as a doubt."}, "known_errors": ["This sort of step missed our check against measurements. Against 4 measured apparent activation energies, of silanes with silica's OH and of water with Al–CH₃, with zero-point terms added, r²SCAN+rVV10 was off by 0.27 eV on average (31% of their mean size), and too low in 2. On the same structures the error was 0.26 eV (30%) in HSE06-D3(BJ), 0.28 eV (33%) in rev-vdW-DF2, 0.48 eV (56%) in RPBE. Of 5 differences over 0.3 eV between those cases, r²SCAN+rVV10 had the right sign in 3, and was off by 0.45 eV (55%) on average. One reference was measured in supercritical CO₂, and one is our slope through two measured rates. No barrier of a metal precursor, or on a nitride, was checked. As a rough test of energies, one molecule's ligand exchanges in r²SCAN+rVV10 released this share of a whole cycle's measured heat, which includes the film's condensation: 72% for Al₂O₃.", "In 97 random steps of this kind, searched with one potential, a second search with twice the tries found a path more than 0.1 eV lower, or one with no barrier, in 16, where barriers averaged 0.9 eV. Three slower ones hadn't ended, and neither search can find a mechanism that wasn't among its routes.", "On our structures, mostly of non-metals, VASP's single points repeated 133 of r²SCAN+rVV10's barriers to 0.008 eV on average (1% of their mean size), and 159 reaction energies to 0.012 eV (1%). A finer k-mesh moved such values by under 0.01 eV on average (under 1%), and by 0.17 eV at most.", "Energies are electronic ones, extrapolated to no smearing, with no zero-point, thermal or entropy terms and no spin–orbit coupling. They hold for this slab and coverage, and the slab's size wasn't varied for this case."], "reacting_bonds": {"site_and_mechanism": "at an OH bonded to one Ga, with that group's own hydrogen, from a start that also touches an OH bonded to one Ga", "bonds_to_form": ["H66–Cl101", "Mo97–O65"], "bonds_to_break": ["O65–H66"], "pairs_that_the_search_drew_together": ["Mo97–O61"], "bonds_free_to_break_or_stay": ["Mo97–Cl101"]}, "outcome": "One saddle was found on the path. The path's largest rise is from the adsorbed complex to the products apart.", "values": [{"quantity": "barrier", "definition": "The energy of the saddle less that of the adsorbed complex. The path itself starts 0.32 eV above the latter, and no barrier between those two was calculated.", "eV": {"r²SCAN+rVV10": 0.67, "HSE06-D3(BJ)": 0.69, "rev-vdW-DF2": 0.64, "RPBE": 0.65, "ωB97M-V": 0.68}, "agreement": "The slab's 4 methods with dispersion span 0.05 eV, or 7% of r²SCAN+rVV10's value.", "zero_point_term_to_add_eV": {"r²SCAN+rVV10": -0.16}}, {"quantity": "saddle's energy from the gas", "definition": "The energy of the saddle less that of the reactants apart. It's negative where the saddle lies below the gas's level.", "eV": {"r²SCAN+rVV10": -0.62, "HSE06-D3(BJ)": -0.69, "rev-vdW-DF2": -0.46, "RPBE": 0.65, "ωB97M-V": -0.55}, "agreement": "The slab's 4 methods with dispersion agree on the sign, and span 0.23 eV, or 37% of r²SCAN+rVV10's value. RPBE, without dispersion, has the opposite sign to r²SCAN+rVV10.", "zero_point_term_to_add_eV": {"r²SCAN+rVV10": -0.09}}, {"quantity": "reverse barrier", "definition": "The energy of the saddle less that of the path's end.", "eV": {"r²SCAN+rVV10": 0.07, "HSE06-D3(BJ)": 0.09, "rev-vdW-DF2": 0.08, "RPBE": 0.15, "ωB97M-V": 0.17}, "agreement": "The slab's 4 methods with dispersion span 0.10 eV.", "zero_point_term_to_add_eV": {"r²SCAN+rVV10": -0.06}}, {"quantity": "largest rise", "definition": "Each method's own largest rise from one state to a later one, between the reactants and the products, among the states that it calculated. In r²SCAN+rVV10 it's from the adsorbed complex to the products apart.", "eV": {"r²SCAN+rVV10": 0.85, "HSE06-D3(BJ)": 0.82, "rev-vdW-DF2": 0.75, "RPBE": 0.65, "ωB97M-V": 0.73}, "agreement": "The slab's 4 methods with dispersion span 0.12 eV, or 14% of r²SCAN+rVV10's value.", "zero_point_term_to_add_eV": {"r²SCAN+rVV10": -0.15}}, {"quantity": "adsorption energy", "definition": "The energy of the adsorbed complex less that of the reactants apart. It's negative where the gas binds, before it reacts. Only places near the reacting sites were searched.", "eV": {"r²SCAN+rVV10": -1.29, "HSE06-D3(BJ)": -1.38, "rev-vdW-DF2": -1.1, "RPBE": -0.01, "ωB97M-V": -1.23}, "agreement": "The slab's 4 methods with dispersion agree on the sign, and span 0.28 eV, or 22% of r²SCAN+rVV10's value.", "zero_point_term_to_add_eV": {"r²SCAN+rVV10": 0.07}}, {"quantity": "reaction energy", "definition": "The energy of the products apart less that of the reactants apart. It's negative where the step releases energy. The surface after was relaxed from this path's end, and may not be in its lowest form.", "eV": {"r²SCAN+rVV10": -0.44, "HSE06-D3(BJ)": -0.56, "rev-vdW-DF2": -0.35, "RPBE": 0.26, "ωB97M-V": -0.51}, "agreement": "The slab's 4 methods with dispersion agree on the sign, and span 0.21 eV, or 48% of r²SCAN+rVV10's value. RPBE, without dispersion, has the opposite sign to r²SCAN+rVV10.", "zero_point_term_to_add_eV": {"r²SCAN+rVV10": -0.08}}, {"quantity": "reaction energy to the lowest product found", "definition": "The same equation's energy, to the lowest product of a separate search over sites and conformers, which a learned potential proposed and DFT relaxed. No path to that product was calculated. This case's series take this value. Its route or site, before it relaxed: at an OH bonded to one Ga, with that group's own hydrogen. In it O61 is bonded to Mo97 and Ga49; Mo97 is bonded to O99, O98, O61 and Cl101.", "eV": {"r²SCAN+rVV10": -0.59, "HSE06-D3(BJ)": -0.75, "rev-vdW-DF2": -0.53, "RPBE": 0.0, "ωB97M-V": -0.6}, "agreement": "The slab's 4 methods with dispersion agree on the sign, and span 0.22 eV, or 37% of r²SCAN+rVV10's value."}, {"quantity": "reaction energy before anything leaves", "definition": "The energy of the path's end less that of the reactants apart.", "eV": {"r²SCAN+rVV10": -0.69, "HSE06-D3(BJ)": -0.78, "rev-vdW-DF2": -0.54, "RPBE": 0.5, "ωB97M-V": -0.72}, "agreement": "The slab's 4 methods with dispersion agree on the sign, and span 0.24 eV, or 35% of r²SCAN+rVV10's value. RPBE, without dispersion, has the opposite sign to r²SCAN+rVV10.", "zero_point_term_to_add_eV": {"r²SCAN+rVV10": -0.03}}, {"quantity": "desorption energy of what leaves", "definition": "The energy of the products apart less that of the path's end. It includes the surface's relaxation afterwards, and no barrier to it was searched for.", "eV": {"r²SCAN+rVV10": 0.25, "HSE06-D3(BJ)": 0.22, "rev-vdW-DF2": 0.19, "RPBE": -0.24, "ωB97M-V": 0.21}, "agreement": "The slab's 4 methods with dispersion agree on the sign, and span 0.06 eV, or 24% of r²SCAN+rVV10's value. RPBE, without dispersion, has the opposite sign to r²SCAN+rVV10.", "zero_point_term_to_add_eV": {"r²SCAN+rVV10": -0.06}}], "rate_constants": {"about": "log₁₀ of rates in s⁻¹ over one saddle at one site, by harmonic transition-state theory. Each takes its method's energies, and r²SCAN+rVV10's quantum vibrations of the atoms that the zero-point terms cover, with those under 50 cm⁻¹ raised to that. The spread is that of the methods with dispersion. It isn't the whole error, since tunnelling, other paths, anharmonic motion and the other atoms' entropy are left out. None is given where a barrier is too low for the theory, or from a molecule that the method binds by under 3kT. They haven't been checked against measurements, and aren't rates of growth or etching.", "tables": [{"of": "From the gas over the saddle. It's for a free site and an ideal gas at 1 Torr, and holds while adsorbed molecules mostly desorb again. None is given where they would mostly fill the site. The products lie above this saddle, so the whole step can be far slower.", "rates": [{"celsius": 300, "log10_per_second": {"r²SCAN+rVV10": null, "HSE06-D3(BJ)": null, "rev-vdW-DF2": 3.8, "RPBE": -5.9, "ωB97M-V": null}}, {"celsius": 400, "log10_per_second": {"r²SCAN+rVV10": 4.3, "HSE06-D3(BJ)": null, "rev-vdW-DF2": 3.1, "RPBE": -5.1, "ωB97M-V": 3.8}}]}, {"of": "From the adsorbed complex over the saddle. The molecule can desorb instead, so this doesn't rank gases by how readily they react. The products lie above this saddle, so the whole step can be far slower.", "rates": [{"celsius": 100, "log10_per_second": {"r²SCAN+rVV10": 5.8, "HSE06-D3(BJ)": 5.6, "rev-vdW-DF2": 6.2, "RPBE": null, "ωB97M-V": 5.6}, "spread_in_decades": 0.6}, {"celsius": 200, "log10_per_second": {"r²SCAN+rVV10": 7.3, "HSE06-D3(BJ)": 7.1, "rev-vdW-DF2": 7.6, "RPBE": null, "ωB97M-V": 7.1}, "spread_in_decades": 0.5}, {"celsius": 300, "log10_per_second": {"r²SCAN+rVV10": 8.3, "HSE06-D3(BJ)": 8.2, "rev-vdW-DF2": 8.6, "RPBE": null, "ωB97M-V": 8.2}, "spread_in_decades": 0.4}, {"celsius": 400, "log10_per_second": {"r²SCAN+rVV10": 9.0, "HSE06-D3(BJ)": 8.9, "rev-vdW-DF2": 9.3, "RPBE": null, "ωB97M-V": 8.9}, "spread_in_decades": 0.4}]}, {"of": "Backwards from the path's end over the saddle. The molecule can desorb instead, so this doesn't rank gases by how readily they react.", "rates": [{"celsius": 100, "log10_per_second": {"r²SCAN+rVV10": null, "HSE06-D3(BJ)": null, "rev-vdW-DF2": null, "RPBE": null, "ωB97M-V": 10.7}}, {"celsius": 200, "log10_per_second": {"r²SCAN+rVV10": null, "HSE06-D3(BJ)": null, "rev-vdW-DF2": null, "RPBE": null, "ωB97M-V": 11.0}}, {"celsius": 300, "log10_per_second": {"r²SCAN+rVV10": null, "HSE06-D3(BJ)": null, "rev-vdW-DF2": null, "RPBE": null, "ωB97M-V": 11.2}}]}]}, "states": {"about": "All of these are r²SCAN+rVV10's, unless a key names another method. An atom's number is its place in the cell, and a bonded neighbour is any atom within about 1.3 times the sum of the covalent radii, which at a saddle can be a mere contact. Energies count from the surface before the step, with any arriving gas far away. An imaginary wavenumber is from DFT's curvature along a direction that the optimiser's model gave, so its size is a lower limit. Stiff vibrations are the harmonic ones above 1300 cm⁻¹, of the atoms around the reacting bonds alone. A slab's gap and edges are those of the whole thin slab at its k-points, surface states and underside included, so they aren't the material's own. Those points omit Γ, so they can overstate even the slab's gap, and serve only to compare states. Where a molecule has no bound empty level, its LUMO is a state of its box. The dipole is the whole cell's, and is positive where its positive end is on top.", "in_order": [{"state": "the surface before the step", "is": "a minimum", "lengths_Å": {"O65–H66": 0.96}, "stiff_vibrations_per_cm": [3812, 3814], "bonded_neighbours_Å": {"O61": "H62 0.96, Ga49 1.81", "O65": "H66 0.96, Ga51 1.81", "H66": "O65 0.96"}, "bader_charges_e": {"O61": -1.22, "O65": -1.22, "H66": 0.57}, "gap_eV": {"r²SCAN+rVV10": 2.64, "HSE06-D3(BJ)": 3.11}, "band_edges_from_the_vacuum_eV": {"r²SCAN+rVV10": {"highest_filled": -5.56, "lowest_empty": -2.92}, "HSE06-D3(BJ)": {"highest_filled": -5.82, "lowest_empty": -2.71}}, "dipole_e_Å": 0.0}, {"state": "the arriving gas", "is": "a molecule of MoO₂Cl₂", "lengths_Å": {"Mo97–Cl101": 2.25}, "bonded_neighbours_Å": {"Mo97": "O98 1.68, O99 1.68, Cl101 2.25, Cl100 2.25", "Cl101": "Mo97 2.25"}, "bader_charges_e": {"Mo97": 2.46, "Cl101": -0.48}, "homo_lumo_gap_eV": {"r²SCAN+rVV10": 4.18, "HSE06-D3(BJ)": 5.28}}, {"state": "the adsorbed complex", "is": "a minimum off the path, the lowest that was found with the gas whole, which may lie at another site", "energy_eV": -1.29, "lengths_Å": {"Mo97–Cl101": 2.29, "Mo97–O61": 2.11, "O99–H70": 1.93}, "stiff_vibrations_per_cm": [1309, 3025, 3807], "bonded_neighbours_Å": {"O61": "H62 1.00, Ga49 1.90, Mo97 2.11", "H70": "O69 0.97", "Mo97": "O98 1.69, O99 1.71, O61 2.11, Cl101 2.29, Cl100 2.35", "O99": "Mo97 1.71", "Cl101": "Mo97 2.29"}, "bader_charges_e": {"O61": -1.26, "H70": 0.6, "Mo97": 2.57, "O99": -0.88, "Cl101": -0.51, "sum over the atoms from the gas": -0.2}, "gap_eV": {"r²SCAN+rVV10": 1.44, "HSE06-D3(BJ)": 2.01}, "dipole_e_Å": -0.46}, {"state": "the path's start", "is": "a minimum", "energy_eV": -0.97, "lengths_Å": {"H66–Cl101": 2.33, "Mo97–O65": 2.15, "O65–H66": 0.97, "Mo97–O61": 2.56, "Mo97–Cl101": 2.5}}, {"state": "the saddle", "is": "a saddle", "energy_eV": -0.62, "lengths_Å": {"H66–Cl101": 1.49, "Mo97–O65": 1.95, "O65–H66": 1.28, "Mo97–O61": 2.44, "Mo97–Cl101": 3.33}, "angles_deg": {"O65–H66–Cl101": 162, "Mo97–Cl101–H66": 44, "H66–O65–Mo97": 98, "Cl101–Mo97–O65": 55}, "imaginary_wavenumber_per_cm": 401, "stiff_vibrations_per_cm": [3780], "bonded_neighbours_Å": {"O61": "H62 0.96, Ga49 1.86, Mo97 2.44", "O65": "Ga51 1.89, Mo97 1.95", "H66": "Cl101 1.49", "Mo97": "O98 1.68, O99 1.69, O65 1.95, O61 2.44, Cl100 2.31", "Cl101": "H66 1.49"}, "bader_charges_e": {"O61": -1.26, "O65": -1.2, "H66": 0.5, "Mo97": 2.59, "Cl101": -0.6}, "gap_eV": {"r²SCAN+rVV10": 2.46, "HSE06-D3(BJ)": 3.0}, "dipole_e_Å": -0.65}, {"state": "the path's end", "is": "a minimum", "energy_eV": -0.69, "lengths_Å": {"H66–Cl101": 1.31, "Mo97–O65": 1.88, "O65–H66": 1.91, "Mo97–O61": 2.47, "Mo97–Cl101": 3.6}, "stiff_vibrations_per_cm": [2573, 3786], "bonded_neighbours_Å": {"O61": "H62 0.96, Ga49 1.85, Mo97 2.47", "O65": "Ga51 1.87, Mo97 1.88", "H66": "Cl101 1.31", "Mo97": "O98 1.68, O99 1.69, O65 1.88, O61 2.47, Cl100 2.33", "Cl101": "H66 1.31"}, "bader_charges_e": {"O61": -1.26, "O65": -1.17, "H66": 0.35, "Mo97": 2.6, "Cl101": -0.38}, "gap_eV": {"r²SCAN+rVV10": 2.56, "HSE06-D3(BJ)": 3.04}, "dipole_e_Å": -0.61}, {"state": "the surface after the step", "is": "a minimum", "lengths_Å": {"Mo97–O65": 1.84, "Mo97–O61": 2.56}, "stiff_vibrations_per_cm": [3803], "bonded_neighbours_Å": {"O61": "H62 0.96, Ga49 1.84", "O65": "Ga51 1.84, Mo97 1.84", "Mo97": "O98 1.69, O99 1.69, O65 1.84, Cl100 2.33"}, "bader_charges_e": {"O61": -1.25, "O65": -1.15, "Mo97": 2.6}, "gap_eV": {"r²SCAN+rVV10": 2.62, "HSE06-D3(BJ)": 3.1}, "band_edges_from_the_vacuum_eV": {"r²SCAN+rVV10": {"highest_filled": -6.3, "lowest_empty": -3.68}, "HSE06-D3(BJ)": {"highest_filled": -6.56, "lowest_empty": -3.47}}, "dipole_e_Å": -0.56}, {"state": "the leaving gas", "is": "a molecule of HCl", "lengths_Å": {"H66–Cl101": 1.28}, "stiff_vibrations_per_cm": [2971], "bonded_neighbours_Å": {"H66": "Cl101 1.28", "Cl101": "H66 1.28"}, "bader_charges_e": {"H66": 0.29, "Cl101": -0.29}, "homo_lumo_gap_eV": {"r²SCAN+rVV10": 7.77, "HSE06-D3(BJ)": 8.29}}]}, "structures": {"about": "Positions in Å of the reacting groups and the atoms that hold them, with the vacuum along +z. The slab is periodic in its plane, so two bonded atoms may be printed a cell apart. The minima and saddles are r²SCAN+rVV10's.", "the path's start": "Ga49 4.12 11.31 16.08; Ga51 7.93 11.41 16.00; O61 4.61 10.22 17.50; H62 3.88 9.83 17.98; O65 7.63 10.44 17.60; H66 7.89 9.51 17.61; Mo97 6.35 10.69 19.31; O98 7.50 10.92 20.50; O99 6.09 12.27 18.72; Cl100 4.46 10.31 20.56; Cl101 6.75 8.23 19.18", "the saddle": "Ga49 4.07 11.34 16.00; Ga51 7.87 11.34 16.02; O61 4.56 10.25 17.42; H62 3.83 9.85 17.90; O65 7.40 10.40 17.58; H66 7.89 9.29 18.01; Mo97 6.25 10.79 19.11; O98 7.40 10.92 20.32; O99 5.64 12.35 18.96; Cl100 4.76 9.40 20.20; Cl101 8.12 8.05 18.81", "the path's end": "Ga49 4.07 11.35 15.98; Ga51 7.86 11.30 16.05; O61 4.55 10.26 17.39; H62 3.84 9.82 17.86; O65 7.42 10.31 17.57; H66 8.17 8.73 18.35; Mo97 6.32 10.70 19.05; O98 7.45 10.77 20.30; O99 5.71 12.28 18.97; Cl100 4.88 9.16 20.04; Cl101 8.29 7.68 19.12"}, "run_times": ["search for the step's paths with the learned potential PET-MAD and D3(BJ) (101 atoms): 3,469 s on 16 vCPUs (Intel Xeon).", "first guesses at the step's saddles with the learned potential PET-MAD and D3(BJ) (101 atoms): 559 s on 16 vCPUs (AMD EPYC).", "searches for saddles and their ends with a learned potential, and not DFT, 3 runs (101 atoms): 36 to 229 s each on one shared H100.", "turning groups about their bonds, with no energies: 2 s on 4 vCPUs (AMD EPYC).", "relaxations with a learned potential, and not DFT, 2 runs (99 to 101 atoms): 17 to 35 s each on one shared H100.", "checks of the proposed structures with the learned potential PET-MAD and D3(BJ), 2 runs (101 atoms): 28 to 1,327 s each on 8 vCPUs (AMD EPYC).", "r²SCAN+rVV10 relaxation in our DFT code, with the learned potential PET-MAD choosing the steps, 10 runs (96 to 101 atoms): 53 to 417 s each on 16 vCPUs (AMD EPYC, Intel Xeon).", "r²SCAN+rVV10 single point in our DFT code, with a search for lower electronic states, 13 runs (96 to 101 atoms): 147 to 508 s each on 16 vCPUs (AMD EPYC, Intel Xeon).", "r²SCAN+rVV10 relaxation of a molecule in our DFT code, with the learned potential PET-MAD choosing the steps, 2 runs (2 to 5 atoms): 17 to 19 s each on 8 vCPUs (AMD EPYC).", "r²SCAN+rVV10 single point of a molecule in our DFT code, with a search for lower electronic states, 2 runs (2 to 5 atoms): 20 to 25 s each on 8 vCPUs (AMD EPYC).", "r²SCAN+rVV10 search for saddles and their ends in our DFT code, with the learned potential PET-MAD choosing the steps (101 atoms): 8,884 s on 16 vCPUs (AMD EPYC).", "search for the lowest product with the learned potential PET-MAD and D3(BJ) (101 atoms): 361 s on 16 vCPUs (Intel Xeon).", "rev-vdW-DF2 single point in our DFT code, with a search for lower electronic states, 2 runs (96 to 99 atoms): 128 to 144 s each on 16 vCPUs (AMD EPYC).", "RPBE single point in our DFT code, with a search for lower electronic states, 2 runs (96 to 99 atoms): 107 to 197 s each on 16 vCPUs (AMD EPYC).", "HSE06-D3(BJ) single point in our DFT code, with a search for lower electronic states, 2 runs (96 to 99 atoms): 24 to 29 s each on one H200.", "ωB97M-V single point in our DFT code, with a search for lower electronic states, 2 runs (96 to 99 atoms): 72 to 73 s each on one H200.", "rev-vdW-DF2 single point of a molecule in our DFT code, with a search for lower electronic states, 2 runs (2 to 5 atoms): 18 s each on 8 vCPUs (AMD EPYC).", "RPBE single point of a molecule in our DFT code, with a search for lower electronic states, 2 runs (2 to 5 atoms): 9 to 12 s each on 8 vCPUs (AMD EPYC).", "HSE06-D3(BJ) single point of a molecule in our DFT code, with a search for lower electronic states, 2 runs (2 to 5 atoms): 19 to 26 s each on 8 vCPUs (AMD EPYC).", "ωB97M-V single point of a molecule in our DFT code, with a search for lower electronic states, 2 runs (2 to 5 atoms): 39 to 64 s each on 8 vCPUs (AMD EPYC).", "rev-vdW-DF2 single points on 4 structures in our DFT code, with a search for lower electronic states (101 atoms): 766 s on 16 vCPUs (AMD EPYC).", "RPBE single points on 4 structures in our DFT code, with a search for lower electronic states (101 atoms): 629 s on 16 vCPUs (AMD EPYC).", "HSE06-D3(BJ) single points on 4 structures in our DFT code, with a search for lower electronic states (101 atoms): 98 s on one H200.", "ωB97M-V single points on 4 structures in our DFT code, with a search for lower electronic states (101 atoms): 304 s on one H200.", "r²SCAN+rVV10 force constants by finite differences in our DFT code, 5 runs (96 to 101 atoms): 907 to 1,961 s each on 16 vCPUs (AMD EPYC).", "r²SCAN+rVV10 force constants by finite differences in our DFT code, 2 runs (2 to 5 atoms): 57 to 70 s each on 8 vCPUs (AMD EPYC)."]}